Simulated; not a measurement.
{"formula": "MgCO3", "space_group": "R-3c", "property": "relaxed structure and ground state", "method": {"name": "optB88-vdW", "program": "VASP 6.6.1", "in_general": "The crystal is relaxed with density functional theory in VASP, a plane-wave PAW code, using optB88-vdW, a nonlocal van der Waals functional, with spin. DFT starts from a learned potential's guess (PET-MAD or PET-OMat) where that lies near the starting structure, and from the starting structure too where the guess goes far. A few collinear magnetic orders are tried wherever a moment survives, and the relaxation keeps the starting symmetry unless such an order lowers it. All this is at 0 K, for perfectly ordered crystals, without zero-point energy, spin–orbit coupling or a Hubbard U. VASP gives the energies, forces and stresses, and our own optimiser moves the atoms and the cell, with the stress corrected for the finite cutoff."}, "structure": {"cell": {"a": 4.664, "c": 14.99}, "sites": [["Mg", "6b", 0, 0, 0], ["C", "6a", 0, 0, 0.25], ["O", "18e", 0.2775, 0, 0.25]], "relaxed_in": "optB88-vdW", "starting_structure": "a measured one from the Crystallography Open Database", "before_relaxation": {"space_group": "R-3c", "cell": {"a": 4.635, "c": 15.019}, "sites": [["Mg", "6b", 0, 0, 0], ["C", "6a", 0, 0, 0.25], ["O", "18e", 0.2778, 0, 0.25]]}}, "values": {"volume_Å3_per_atom": 9.41, "density_g_per_cm3": 2.97, "formation_energy_eV_per_atom": -2.244, "band_gap_eV": 5.06, "least_direct_gap_eV": 5.65, "magnetic_order": "none"}, "measured": ["Measured at 297 K: a = 4.635 Å and c = 15.019 Å (Markgraf and Reeder, American Mineralogist 70, 590, 1985; COD 9000971). The relaxed volume is 1.1% larger. In the measured cell, the relaxed fractional coordinates put every atom within 0.01 Å of its measured place."], "notes_on_the_results": {"notes": ["Relaxed MgCO₃: space group R-3c, 10 atoms in the primitive cell, 9.41 Å³ per atom, 2.97 g/cm³", "Neighbours: Mg has 6 O at 2.11 Å [MgO₆ octahedron]. C has 3 O at 1.29 Å. O has 1 C at 1.29 Å and 2 Mg at 2.11 Å. The shortest Mg–Mg distance is 3.67 Å.", "Formation energy: −2.244 eV per atom, from hcp Mg (space group P6_3/mmc), graphite (space group P6_3/mmc) and O₂ molecules.", "Magnetism: no moments survive from a start with parallel spins.", "Band gap (optB88-vdW): 5.06 eV, indirect, from a point near k = (0.31, 0.31, 0) to a point near k = (0, 0, 1.03). The least direct gap is 5.65 eV, at a point near k = (0.02, 0.02, 0.67). Here k is in the reciprocal axes of the conventional cell."]}, "run_times": {"this_calculation": ["VASP, optB88-vdW single point, 2 runs (10 atoms): 21 s (4×4×4 k-mesh, spin-polarised, light settings) and 38 s (245 k-points) on 16 vCPUs (AMD EPYC).", "The learned potential PET-OMat, finite-difference Hessian to precondition DFT's relaxation (10 atoms): 10 s on 4 vCPUs (AMD EPYC).", "VASP, optB88-vdW relaxation (10 atoms, 4×4×4 k-mesh, 3 steps): 38 s on 16 vCPUs (Intel Xeon).", "VASP, optB88-vdW single point with band energies (10 atoms, 108 k-points, bands at 132 k-points): 73 s on 16 vCPUs (AMD EPYC).", "Together these used 46 vCPU-minutes."]}}